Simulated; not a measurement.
{"formula": "Ni4PtSn", "space_group": "P6/mmm", "property": "relaxed structure and formation energy", "method": {"name": "r²SCAN", "program": "dft", "known_error": "On magnetic metals in our tests, it missed measured formation enthalpies by 0.08 eV per atom and volumes by 2% on average. Its competing phases and elements may have used any of our builds. Put on one zero, their energies agreed within 0.13 meV per atom in nine of ten, but about one magnetic run in fifty ended in another state."}, "notes": ["A learned potential took the relaxation's first steps, and DFT finished it. No distortion of lower symmetry was looked for, except any that an order of spins or orbitals brings, so the crystal may be unstable against one.", "The values with spin–orbit coupling rest on a further run, with no atom moved and the spins started along c. All the others leave it out.", "The hull is built from a list of measured and predicted phases of these elements, in the same method. Most of those were relaxed by a learned potential and then loosely by DFT, which in a few left the potential's cell as it was.", "In our tests the cohesive energies of 22 transition metals missed by 0.4 eV per atom on average, and a compound carries its elements' errors in proportion.", "The states at the Fermi level are averaged over about 0.1 eV.", "The formation energy is relative to ferromagnetic fcc Ni, fcc Pt and grey Sn.", "Our list of phases has no other structure of this formula, so none was compared.", "r²SCAN puts grey tin, the reference for Sn, about 0.1 eV per atom too far below white tin, the metal (against the real difference in Mehl et al., arXiv:2010.07168). So a metal's formation energy can be about 0.1 eV too high for each Sn atom, as our fit to measured intermetallics also finds, with a wide scatter. That changes its energy above the hull only where elemental Sn is a competing phase.", "r²SCAN can give a metal moments that are too large, or that the real one lacks, and can choose the wrong order."], "values": {"formation_energy_eV_per_atom": -0.072, "energy_above_hull_meV_per_atom": 131, "cohesive_energy_eV_per_atom": 4.66, "band_gap_eV": 0.0, "states_at_fermi_level_per_eV_per_atom": 1.14, "unenhanced_sommerfeld_coefficient_mJ_per_K2_per_mol_of_atoms": 2.69, "density_g_per_cm3": 11.77, "volume_Å3_per_atom": 12.89, "magnetic_order": "ferromagnetic", "kind_of_order_is_decided_in_this_method": true, "net_moment_μB_per_formula_unit": 2.12, "formation_energy_with_spin_orbit_eV_per_atom": -0.065, "band_gap_with_spin_orbit_eV": 0.0, "states_at_fermi_level_with_spin_orbit_per_eV_per_atom": 1.13, "dimensions_of_bonding": 3, "is_polar": false, "nearest_neighbours_Å": {"Ni–Ni": 2.38, "Pt–Sn": 2.63}, "neighbours": {"Ni": "5 Ni (3 at 2.38, 1 at 2.51 and 1 at 2.75 Å), 3 Pt at 2.69 Å and 3 Sn at 2.75 Å", "Pt": "2 Sn at 2.63 Å and 12 Ni at 2.69 Å", "Sn": "2 Pt at 2.63 Å and 12 Ni at 2.75 Å"}, "lowest_mixture_of_other_formulas": [{"formula": "Ni", "share_of_atoms": 0.667}, {"formula": "PtSn", "space_group": "P6_3/mmc", "share_of_atoms": 0.333, "formation_energy_eV_per_atom": -0.607, "structure_is_from": "the Materials Project"}], "energy_above_that_mixture_meV_per_atom": 131}, "structure": {"cell": {"a": 4.119, "c": 5.266}, "sites": [["Ni", "4h", "1/3", "2/3", 0.2386], ["Pt", "1a", 0, 0, 0], ["Sn", "1b", 0, 0, 0.5]], "relaxed_in": "r²SCAN", "before_relaxation": {"source": "a calculated one from the Alexandria database", "space_group": "P6/mmm", "cell": {"a": 4.166, "c": 5.288}, "sites": [["Ni", "4h", "1/3", "2/3", 0.2394], ["Pt", "1a", 0, 0, 0], ["Sn", "1b", 0, 0, 0.5]]}}, "run_times": {"relaxation_and_ground_state": ["The learned potential PET-OMat, first guess at the structure, which DFT may not use (6 atoms): 7 s on 4 vCPUs (AMD EPYC).", "r²SCAN single point, 8 runs: from 6 s (6 atoms, 800 k-points, light settings) to 2.0 min (12 atoms, 400 k-points, spin-polarised, light settings) on 4 vCPUs (Intel Xeon), summing to 4.8 min.", "r²SCAN single point, 9 runs (spin-polarised): from 6 s (12 atoms, 400 k-points, light settings) to 80 s (24 atoms, 288 k-points, light settings) on 16 vCPUs, summing to 4.3 min.", "r²SCAN relaxation (6 atoms, 567 k-points, spin-polarised, 5 steps): 20 s on 4 vCPUs (Intel Xeon).", "r²SCAN relaxation, 5 runs (spin-polarised): from 10 s (6 atoms, 1,440 k-points, 5 steps) to 45 s (24 atoms, 120 k-points, 5 steps) on 16 vCPUs, summing to 2.0 min.", "r²SCAN single point, 5 runs (spin-polarised, light settings): from 89 s to 3.1 min (both of those: 6 atoms, 800 k-points) on 4 vCPUs (Intel Xeon), summing to 11 min.", "r²SCAN single point, 4 runs (12 atoms, spin-polarised, light settings): from 16 s (400 k-points) to 3.6 min (432 k-points) on 16 vCPUs, summing to 5.7 min.", "r²SCAN single point with band energies (6 atoms, 1,440 k-points, bands at 228 k-points, spin-polarised): 11 s on 16 vCPUs (AMD EPYC).", "r²SCAN single point with density of states (6 atoms, 294 k-points, 2,352-point k-mesh for the density of states, spin-polarised): 39 s on 4 vCPUs (Intel Xeon).", "r²SCAN+SOC single point with density of states (6 atoms, 294 k-points, 2,352-point k-mesh for the density of states): 30 s on 16 vCPUs (Intel Xeon).", "Together these used 4.5 vCPU-hours."]}}